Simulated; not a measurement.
{"material": "Pm-3m TmAu(110) on C2/m Ta₂Te₃(20-1)", "family": "joints between two conductors", "design": {"substrate": "Ta2Te3", "film": "TmAu", "fit": 1}, "method": "One abrupt interface between two stoichiometric slabs in vacuum, at 0 K, with the film strained to the substrate. Indices are on the axes of each space group's standard setting. Each crystal was relaxed beforehand in r²SCAN+rVV10 in VASP. The learned potential PET-MAD ranked its faces and endings, and with D3 chose the arrangement, and but for magnetic metals and some other magnets set the film's thinning and inner displacements and each slab's far face, which DFT holds as they are. r²SCAN+rVV10 in our DFT code (PAW, 480 eV, dipole correction) relaxed up to 6 Å on each side of the interface, and the same atoms of each slab alone, for up to three pairs of endings. The values are those of the pair with the highest work of separation less the cost of its two cuts, which is the potential's less what the bare slabs gain in DFT.", "check_against_measurements": {"summary": "The works were compared with published values for 30 pairs. The 6 pairs of solid elements, whose values rest on estimated surface energies, were 0.27 J/m² off (root mean square), but the 24 of a metal on a carbide, nitride or boride, mostly measured as liquid drops and then raised by 28% (the median by which the solid metals' calculated surface energies exceed their liquids' measured surface tensions), were 1.3 J/m² too high on average, and their differences hardly beat predicting none (1.15 against 1.26 J/m²). The work functions of 41 faces, nearly all of elements, were 0.31 eV off, and 0.11 eV too low on average. Works between other compounds, and the distance, are unchecked. About a fifth of the library was added after this comparison: most of its magnets, ordered alloys and semimetals, every crystal of over 24 atoms, and those with Pr, Nd or a noble gas.", "properties": {"work of separation": {"bar": "missed, with an error in a change of 1.18 J/m², against a bar of 0.45 and 1.44 for predicting no change", "least_change_taken_as_resolved": "1.45 J/m²"}, "contact potential": {"bar": "missed, with an error in a change of 0.41 eV, against a bar of 0.30 and 0.82 for predicting no change", "least_change_taken_as_resolved": "0.45 eV"}}}, "known_limit": "Where our DFT code holds a lanthanide's 4f shell in the core, it uses pslibrary's PAW files with an added f projector. That projector was set by agreement with VASP, so a repeat in VASP isn't wholly independent.", "warnings": ["The 4f electrons of Tm are held in the core, as for a trivalent atom, by pslibrary's PAW files with an added f projector that was set by agreement with VASP.", "Nothing tests how far the two crystals would react in time, or whether this interface could be grown. Other faces, endings or oxygen contents can give very different values."], "substrate": {"formula": "Ta2Te3", "space_group": "C2/m", "lattice_lengths_A": [14.65, 3.519, 12.299], "face": "(20-1)", "cells_in_the_ending": 1, "outer_planes_before_relaxing": "Te, Te₂ at 0.8 Å, Ta at 1.9 Å, Ta at 2.3 Å", "on_the_relaxed_bare_face": "each element's outermost atom lies at a depth of 0.0 Å for Te and 2.0 Å for Ta", "bare_work_function_eV": 4.84}, "film": {"formula": "TmAu", "space_group": "Pm-3m", "lattice_lengths_A": [3.51, 3.51, 3.51], "face": "(110)", "cells_in_the_ending": 1, "outer_planes_before_relaxing": "TmAu, TmAu at 2.5 Å", "on_the_relaxed_bare_face": "each element's outermost atom lies at a depth of 0.0 Å for Tm and 0.2 Å for Au", "note": "The lattice lengths are the unstrained crystal's, and the bare levels the strained film's.", "bare_work_function_eV": 3.54}, "fit": "4 cells of TmAu(110) on 2 of Ta₂Te₃(20-1), with [001] along [010], in 72.3 Å² and 80 atoms; the film is strained by +3.5% and +0.3% in the plane and −1.6% along its normal", "values": {"work_of_separation_J_per_m2": 1.3, "shortest_distance_across_A": 2.76, "contact_potential_eV": -1.3}, "standard_errors": {}, "definitions": {"work_of_separation_J_per_m2": "The energy to part the interface into two relaxed slabs, with the film still strained.", "shortest_distance_across_A": "The shortest distance between an atom of the substrate and one of the film.", "contact_potential_eV": "The film's work function less the substrate's, on the bare faces that join."}, "search": ["the learned potential PET-MAD, with D3's dispersion, relaxed 32 placings, and has a work of separation of 1.51 J/m² for this one", "Ta₂Te₃ ends, before relaxing and in one cell of its face, in Te, Te₂ at 0.8 Å, Ta at 1.9 Å, Ta at 2.3 Å", "TmAu ends, before relaxing and in one cell of its face, in TmAu, TmAu at 2.5 Å", "the potential has no spin, and was given Y in place of Tm"], "other_endings": [], "bonding": "shortest distance across 2.76 Å (Au–Te, the film's atom first); contacts within 1.17 times their covalent radii and 0.7 Å of both atoms' shortest: Au–Te 4.2 per nm² at 2.76–3.03 Å, Tm–Te 13.8 per nm² at 3.02–3.55 Å", "structure": {"cell_A": [[3.519, 0.0, 0.0], [0.0, 20.54, 0.0], [0.0, 0.0, 38.4]], "symbols": "Te Te Te Ta Ta Ta Ta Te Te Te Te Te Te Ta Ta Ta Ta Te Te Te Te Te Te Ta Ta Ta Ta Te Te Te Te Te Te Ta Ta Ta Ta Te Te Te Tm Au Tm Au Tm Au Tm Au Tm Au Tm Au Tm Au Tm Au Tm Au Tm Au Tm Au Tm Au Tm Au Tm Au Tm Au Tm Au Tm Au Tm Au Tm Au Tm Au", "substrate_atoms": 40, "positions_from_the_learned_potential_A": [[0.0, 6.8, 6.93], [1.76, 10.09, 7.68], [1.76, 3.22, 7.76], [1.76, 5.85, 8.87], [3.52, 8.4, 9.22], [1.75, 1.07, 9.59], [3.52, 3.63, 9.91], [0.0, 6.24, 11.01], [1.75, 9.65, 11.13], [1.76, 2.7, 11.85], [1.76, 7.18, 14.27], [1.76, 0.27, 14.91], [0.0, 3.7, 15.0], [3.52, 6.29, 16.23], [1.76, 8.83, 16.5], [0.0, 1.55, 16.81], [1.76, 4.16, 17.12], [1.76, 6.74, 18.37], [3.52, 10.11, 18.37], [0.0, 3.21, 19.07], [1.76, 17.07, 6.93], [3.52, 20.36, 7.68], [0.0, 13.49, 7.76], [3.52, 16.12, 8.87], [1.76, 18.67, 9.22], [3.51, 11.34, 9.59], [1.76, 13.9, 9.91], [1.76, 16.51, 11.01], [3.51, 19.92, 11.13], [0.0, 12.97, 11.85], [3.52, 17.46, 14.27], [3.52, 10.54, 14.94], [1.76, 13.97, 15.06], [1.76, 16.54, 16.27], [0.0, 19.11, 16.49], [1.76, 11.8, 16.84], [3.51, 14.38, 17.19], [3.52, 17.02, 18.43], [1.76, 20.41, 18.32], [1.75, 13.32, 19.14], [1.74, 15.59, 31.47], [3.49, 13.02, 31.24], [1.73, 13.02, 28.89], [3.49, 15.58, 29.01], [1.74, 15.59, 26.37], [3.5, 13.02, 26.37], [1.75, 13.05, 23.89], [3.51, 15.58, 23.47], [1.74, 15.8, 20.93], [3.51, 13.05, 21.67], [1.74, 10.46, 31.47], [3.49, 7.89, 31.24], [1.73, 7.88, 28.89], [3.49, 10.45, 29.01], [1.74, 10.46, 26.37], [3.5, 7.89, 26.37], [1.75, 7.87, 23.78], [3.52, 10.44, 23.62], [1.75, 10.45, 21.05], [3.5, 7.77, 21.48], [1.74, 5.32, 31.47], [3.49, 2.75, 31.24], [1.73, 2.75, 28.89], [3.49, 5.31, 29.01], [1.74, 5.32, 26.37], [3.5, 2.75, 26.37], [1.73, 2.79, 24.01], [3.51, 5.32, 23.61], [1.74, 5.16, 21.03], [3.49, 2.64, 21.81], [1.74, 0.19, 31.47], [3.49, 18.16, 31.24], [1.73, 18.15, 28.89], [3.49, 0.18, 29.01], [1.74, 0.19, 26.37], [3.5, 18.16, 26.37], [1.74, 18.08, 23.89], [3.49, 0.15, 23.85], [1.73, 0.19, 21.35], [3.49, 18.25, 21.62]], "relaxed_positions_A": [[0.0, 6.8, 6.93], [1.76, 10.09, 7.68], [1.76, 3.22, 7.76], [1.76, 5.85, 8.87], [3.52, 8.4, 9.22], [1.75, 1.07, 9.59], [3.52, 3.63, 9.91], [0.0, 6.24, 11.01], [1.75, 9.65, 11.13], [1.76, 2.7, 11.85], [1.76, 7.18, 14.27], [1.76, 0.22, 14.94], [0.0, 3.64, 15.01], [3.52, 6.27, 16.22], [1.76, 8.82, 16.54], [0.0, 1.52, 16.83], [1.76, 4.14, 17.11], [1.76, 6.72, 18.37], [3.52, 10.09, 18.44], [-0.0, 3.25, 19.06], [1.76, 17.07, 6.93], [3.52, 20.36, 7.68], [0.0, 13.49, 7.76], [3.52, 16.12, 8.87], [1.76, 18.67, 9.22], [3.51, 11.34, 9.59], [1.76, 13.9, 9.91], [1.76, 16.51, 11.01], [3.51, 19.92, 11.13], [0.0, 12.97, 11.85], [3.52, 17.46, 14.27], [3.52, 10.51, 14.99], [1.76, 13.91, 15.12], [1.76, 16.53, 16.27], [0.0, 19.11, 16.53], [1.76, 11.76, 16.9], [3.52, 14.39, 17.24], [3.52, 17.02, 18.45], [1.76, 20.41, 18.37], [1.76, 13.33, 19.19], [1.74, 15.51, 31.27], [3.5, 12.94, 31.04], [1.74, 12.93, 28.69], [3.5, 15.5, 28.81], [1.74, 15.51, 26.17], [3.5, 12.94, 26.17], [1.75, 12.98, 23.79], [3.51, 15.47, 23.39], [1.74, 15.78, 20.94], [3.51, 12.91, 21.61], [1.74, 10.37, 31.27], [3.5, 7.8, 31.04], [1.74, 7.8, 28.69], [3.5, 10.36, 28.81], [1.74, 10.37, 26.17], [3.5, 7.81, 26.17], [1.75, 7.79, 23.71], [3.51, 10.37, 23.62], [1.75, 10.34, 21.1], [3.51, 7.71, 21.49], [1.74, 5.24, 31.27], [3.5, 2.67, 31.04], [1.74, 2.66, 28.69], [3.5, 5.23, 28.81], [1.74, 5.24, 26.17], [3.5, 2.67, 26.17], [1.74, 2.73, 23.88], [3.51, 5.23, 23.56], [1.75, 5.16, 21.07], [3.5, 2.54, 21.73], [1.74, 0.1, 31.27], [3.5, 18.07, 31.04], [1.74, 18.07, 28.69], [3.5, 0.09, 28.81], [1.74, 0.1, 26.17], [3.5, 18.08, 26.17], [1.74, 18.01, 23.79], [3.5, 0.1, 23.81], [1.74, 0.1, 21.4], [3.5, 18.17, 21.57]], "largest_force_eV_per_A": 0.05}, "run_times": ["structure search with the learned potential PET-MAD and D3 (80 atoms): 87 s on 16 vCPUs (Intel Xeon).", "r²SCAN+rVV10 relaxation of a slab in our DFT code, 3 runs (40 to 80 atoms): 105 to 416 s each on 16 vCPUs (AMD EPYC).", "r²SCAN+rVV10 single point of a slab in our DFT code, 3 runs (40 to 80 atoms): 42 to 165 s each on 16 vCPUs (AMD EPYC)."]}